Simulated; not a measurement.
{"formula": "CaFeP2O7", "space_group": "P-1", "property": "infrared spectrum", "method": {"name": "r²SCAN+U (U = 2.5 eV on Fe), from the harmonic vibrations at Γ and the Born charges, with those charges from Berry phases, and with the electronic permittivity in HSE06", "program": "dft", "known_error": "In our tests of r²SCAN on 200 measured infrared and Raman lines of 41 crystals, half of the frequencies were within 1.6% and nine in ten within 7%, soft ones worst, but no intensity was compared with a measurement; none of those tests was on a magnet."}, "notes": ["In our tests HSE06's electronic permittivity was 5% below the measured one in MnO, and 7 to 25% below PBEsol+U's in four oxides.", "By symmetry, the optical modes are 33Ag, seen in Raman spectra alone; and 30Au, seen in infrared spectra alone.", "Only a few kinds of bond are examined in naming a mode's motion, so it may also stretch others.", "The lines are at their harmonic, transverse frequencies. Stability away from Γ wasn't calculated. Intensities are areas, averaged over directions and for a mole of the formula as it's written. A relative one has the largest as 100, and is null where symmetry forbids the line. Only the main shares of the kinetic energy are given.", "The remaining notes are on the crystal's structure and ground state.", "In our tests on oxides, the gap in r²SCAN with a U missed measured ones by 0.5 eV on average, and was about as often too wide as too narrow.", "r²SCAN+U can choose the wrong magnetic order, or give one to a crystal that really has none."], "caution": "Some of these results are doubtful; see the notes after them.", "values": {"infrared_active_lines": 30, "strongest_line_cm-1": 1049, "its_intensity_km_per_mol": 1160, "total_intensity_km_per_mol": 7526, "highest_polar_longitudinal_frequency_cm-1": 1234, "lines": [{"frequency_cm-1": 64, "symmetry": "Ag", "relative_intensity": null, "raman_active": true, "kinetic_energy": "Ca 64%, O 29%"}, {"frequency_cm-1": 101, "symmetry": "Au", "relative_intensity": 8, "raman_active": false, "kinetic_energy": "Ca 49%, O 33%"}, {"frequency_cm-1": 106, "symmetry": "Ag", "relative_intensity": null, "raman_active": true, "kinetic_energy": "Fe 45%, O 24%, Ca 21%"}, {"frequency_cm-1": 113, "symmetry": "Au", "relative_intensity": 10, "raman_active": false, "kinetic_energy": "Ca 59%, O 21%"}, {"frequency_cm-1": 119, "symmetry": "Ag", "relative_intensity": null, "raman_active": true, "kinetic_energy": "O 59%, Ca 18%, P 17%"}, {"frequency_cm-1": 132, "symmetry": "Ag", "relative_intensity": null, "raman_active": true, "kinetic_energy": "O 65%, Fe 20%"}, {"frequency_cm-1": 145, "symmetry": "Ag", "relative_intensity": null, "raman_active": true, "kinetic_energy": "O 30%, Fe 28%, Ca 25%"}, {"frequency_cm-1": 157, "symmetry": "Ag", "relative_intensity": null, "raman_active": true, "kinetic_energy": "O 46%, Fe 22%, P 20%"}, {"frequency_cm-1": 161, "symmetry": "Au", "relative_intensity": 3, "raman_active": false, "kinetic_energy": "O 53%, Fe 28%, P 16%", "motion": "turns P₂O₇ groups"}, {"frequency_cm-1": 172, "symmetry": "Au", "relative_intensity": 5, "raman_active": false, "kinetic_energy": "O 79%", "motion": "bends P₂O₇ groups"}, {"frequency_cm-1": 174, "symmetry": "Ag", "relative_intensity": null, "raman_active": true, "kinetic_energy": "O 36%, Fe 36%"}, {"frequency_cm-1": 184, "symmetry": "Ag", "relative_intensity": null, "raman_active": true, "kinetic_energy": "Fe 45%, O 32%, P 15%"}, {"frequency_cm-1": 188, "symmetry": "Au", "relative_intensity": 9, "raman_active": false, "kinetic_energy": "Fe 43%, O 40%"}, {"frequency_cm-1": 195, "symmetry": "Ag", "relative_intensity": null, "raman_active": true, "kinetic_energy": "O 77%", "motion": "bends P₂O₇ groups"}, {"frequency_cm-1": 201, "symmetry": "Au", "relative_intensity": 11, "raman_active": false, "kinetic_energy": "O 47%, Fe 42%"}, {"frequency_cm-1": 216, "symmetry": "Au", "relative_intensity": 12, "raman_active": false, "kinetic_energy": "O 65%, Fe 18%"}, {"frequency_cm-1": 218, "symmetry": "Ag", "relative_intensity": null, "raman_active": true, "kinetic_energy": "O 64%, Fe 21%"}, {"frequency_cm-1": 221, "symmetry": "Au", "relative_intensity": 17, "raman_active": false, "kinetic_energy": "O 56%, Ca 25%"}, {"frequency_cm-1": 230, "symmetry": "Ag", "relative_intensity": null, "raman_active": true, "kinetic_energy": "O 66%"}, {"frequency_cm-1": 245, "symmetry": "Au", "relative_intensity": 12, "raman_active": false, "kinetic_energy": "O 46%, Fe 29%, P 16%"}, {"frequency_cm-1": 248, "symmetry": "Ag", "relative_intensity": null, "raman_active": true, "kinetic_energy": "Ca 43%, O 36%"}, {"frequency_cm-1": 261, "symmetry": "Au", "relative_intensity": 1, "raman_active": false, "kinetic_energy": "O 75%", "motion": "bends P₂O₇ groups"}, {"frequency_cm-1": 262, "symmetry": "Ag", "relative_intensity": null, "raman_active": true, "kinetic_energy": "O 67%, Ca 16%", "motion": "bends P₂O₇ groups"}, {"frequency_cm-1": 280, "symmetry": "Au", "relative_intensity": 8, "raman_active": false, "kinetic_energy": "O 68%, Fe 19%", "motion": "stretches Fe–O"}, {"frequency_cm-1": 285, "symmetry": "Ag", "relative_intensity": null, "raman_active": true, "kinetic_energy": "O 61%, Fe 22%", "motion": "stretches Fe–O"}, {"frequency_cm-1": 299, "symmetry": "Au", "relative_intensity": 20, "raman_active": false, "kinetic_energy": "O 47%, Ca 42%"}, {"frequency_cm-1": 307, "symmetry": "Ag", "relative_intensity": null, "raman_active": true, "kinetic_energy": "O 52%, Ca 37%"}, {"frequency_cm-1": 356, "symmetry": "Ag", "relative_intensity": null, "raman_active": true, "kinetic_energy": "O 86%", "motion": "bends P₂O₇ groups"}, {"frequency_cm-1": 360, "symmetry": "Au", "relative_intensity": 1, "raman_active": false, "kinetic_energy": "O 86%", "motion": "bends P₂O₇ groups"}, {"frequency_cm-1": 368, "symmetry": "Au", "relative_intensity": 2, "raman_active": false, "kinetic_energy": "O 84%", "motion": "bends P₂O₇ groups"}, {"frequency_cm-1": 376, "symmetry": "Ag", "relative_intensity": null, "raman_active": true, "kinetic_energy": "O 87%", "motion": "bends P₂O₇ groups"}, {"frequency_cm-1": 395, "symmetry": "Ag", "relative_intensity": null, "raman_active": true, "kinetic_energy": "O 89%", "motion": "bends P₂O₇ groups"}, {"frequency_cm-1": 409, "symmetry": "Au", "relative_intensity": 5, "raman_active": false, "kinetic_energy": "O 89%", "motion": "bends P₂O₇ groups"}, {"frequency_cm-1": 425, "symmetry": "Ag", "relative_intensity": null, "raman_active": true, "kinetic_energy": "O 95%", "motion": "bends P₂O₇ groups"}, {"frequency_cm-1": 444, "symmetry": "Au", "relative_intensity": 3, "raman_active": false, "kinetic_energy": "O 94%", "motion": "bends P₂O₇ groups"}, {"frequency_cm-1": 479, "symmetry": "Ag", "relative_intensity": null, "raman_active": true, "kinetic_energy": "O 91%", "motion": "bends P₂O₇ groups"}, {"frequency_cm-1": 488, "symmetry": "Au", "relative_intensity": 8, "raman_active": false, "kinetic_energy": "O 86%", "motion": "bends P₂O₇ groups"}, {"frequency_cm-1": 513, "symmetry": "Ag", "relative_intensity": null, "raman_active": true, "kinetic_energy": "O 75%, P 22%", "motion": "bends P₂O₇ groups"}, {"frequency_cm-1": 527, "symmetry": "Au", "relative_intensity": 23, "raman_active": false, "kinetic_energy": "O 77%, P 21%", "motion": "bends P₂O₇ groups"}, {"frequency_cm-1": 538, "symmetry": "Ag", "relative_intensity": null, "raman_active": true, "kinetic_energy": "O 77%, P 23%", "motion": "bends P₂O₇ groups"}, {"frequency_cm-1": 538, "symmetry": "Au", "relative_intensity": 30, "raman_active": false, "kinetic_energy": "O 68%, P 31%", "motion": "bends P₂O₇ groups"}, {"frequency_cm-1": 540, "symmetry": "Au", "relative_intensity": 19, "raman_active": false, "kinetic_energy": "O 71%, P 29%", "motion": "bends P₂O₇ groups"}, {"frequency_cm-1": 557, "symmetry": "Au", "relative_intensity": 11, "raman_active": false, "kinetic_energy": "O 76%, P 23%", "motion": "bends P₂O₇ groups"}, {"frequency_cm-1": 563, "symmetry": "Ag", "relative_intensity": null, "raman_active": true, "kinetic_energy": "O 64%, P 36%", "motion": "bends P₂O₇ groups"}, {"frequency_cm-1": 580, "symmetry": "Ag", "relative_intensity": null, "raman_active": true, "kinetic_energy": "O 78%, P 20%", "motion": "bends P₂O₇ groups"}, {"frequency_cm-1": 605, "symmetry": "Au", "relative_intensity": 2, "raman_active": false, "kinetic_energy": "O 78%, P 21%", "motion": "bends P₂O₇ groups"}, {"frequency_cm-1": 611, "symmetry": "Ag", "relative_intensity": null, "raman_active": true, "kinetic_energy": "O 77%, P 22%", "motion": "bends P₂O₇ groups"}, {"frequency_cm-1": 735, "symmetry": "Au", "relative_intensity": 11, "raman_active": false, "kinetic_energy": "O 51%, P 49%", "motion": "stretches P–O symmetrically"}, {"frequency_cm-1": 750, "symmetry": "Ag", "relative_intensity": null, "raman_active": true, "kinetic_energy": "O 54%, P 46%", "motion": "stretches P–O symmetrically"}, {"frequency_cm-1": 930, "symmetry": "Ag", "relative_intensity": null, "raman_active": true, "kinetic_energy": "O 82%, P 18%", "motion": "stretches P–O"}, {"frequency_cm-1": 932, "symmetry": "Au", "relative_intensity": 72, "raman_active": false, "kinetic_energy": "O 82%, P 18%", "motion": "stretches P–O"}, {"frequency_cm-1": 1002, "symmetry": "Au", "relative_intensity": 35, "raman_active": false, "kinetic_energy": "O 84%, P 16%", "motion": "stretches P–O"}, {"frequency_cm-1": 1017, "symmetry": "Ag", "relative_intensity": null, "raman_active": true, "kinetic_energy": "O 93%", "motion": "stretches P–O"}, {"frequency_cm-1": 1033, "symmetry": "Au", "relative_intensity": 27, "raman_active": false, "kinetic_energy": "O 86%", "motion": "stretches P–O"}, {"frequency_cm-1": 1042, "symmetry": "Ag", "relative_intensity": null, "raman_active": true, "kinetic_energy": "O 75%, P 25%", "motion": "stretches P–O"}, {"frequency_cm-1": 1049, "symmetry": "Au", "relative_intensity": 100, "raman_active": false, "kinetic_energy": "O 60%, P 40%", "motion": "stretches P–O antisymmetrically"}, {"frequency_cm-1": 1060, "symmetry": "Ag", "relative_intensity": null, "raman_active": true, "kinetic_energy": "O 58%, P 42%", "motion": "stretches P–O antisymmetrically"}, {"frequency_cm-1": 1090, "symmetry": "Ag", "relative_intensity": null, "raman_active": true, "kinetic_energy": "O 58%, P 42%", "motion": "stretches P–O antisymmetrically"}, {"frequency_cm-1": 1113, "symmetry": "Au", "relative_intensity": 99, "raman_active": false, "kinetic_energy": "O 55%, P 44%", "motion": "stretches P–O antisymmetrically"}, {"frequency_cm-1": 1122, "symmetry": "Ag", "relative_intensity": null, "raman_active": true, "kinetic_energy": "O 57%, P 43%", "motion": "stretches P–O antisymmetrically"}, {"frequency_cm-1": 1126, "symmetry": "Au", "relative_intensity": 54, "raman_active": false, "kinetic_energy": "O 58%, P 42%", "motion": "stretches P–O antisymmetrically"}, {"frequency_cm-1": 1157, "symmetry": "Au", "relative_intensity": 32, "raman_active": false, "kinetic_energy": "O 58%, P 42%", "motion": "stretches P–O antisymmetrically"}, {"frequency_cm-1": 1172, "symmetry": "Ag", "relative_intensity": null, "raman_active": true, "kinetic_energy": "O 59%, P 41%", "motion": "stretches P–O antisymmetrically"}]}, "structure": {"cell": {"a": 6.505, "b": 6.561, "c": 6.508, "alpha": 87.37, "beta": 67.38, "gamma": 82.38}, "sites": [["Ca", "2i", 0.2363, 0.1187, 0.2945], ["Fe", "2i", 0.3962, 0.3545, 0.7244], ["P", "2i", 0.1361, 0.6252, 0.1779], ["P", "2i", 0.2705, 0.859, 0.7613], ["O", "2i", 0.1028, 0.3737, 0.6518], ["O", "2i", 0.1009, 0.7671, 0.9815], ["O", "2i", 0.1255, 0.9429, 0.637], ["O", "2i", 0.2422, 0.4137, 0.0759], ["O", "2i", 0.2919, 0.7293, 0.2503], ["O", "2i", 0.3812, 0.0227, 0.8266], ["O", "2i", 0.4527, 0.6822, 0.6406]], "relaxed_in": "r²SCAN+U (U = 2.5 eV on Fe)", "starting_structure": "a calculated one from the Materials Project"}, "ground_state": {"method": "r²SCAN+U", "program": "dft", "energy_above_hull_meV_per_atom": 0, "magnetic_order": "antiferromagnetic"}, "notes_on_the_results": {"notes": ["The second strongest line, at 1113 cm⁻¹, is 99% as strong as the strongest, so a small error could make them change places.", "The Born charges, as means over directions and each element's atoms, are 2.53 for Ca, 2.42 for Fe, 3.57 for P and −1.73 for O. A line's dipole needn't follow from the mean Born charges, since their principal values run from −3.16 to −1.06 for O."]}, "run_times": {"this_property": ["r²SCAN+U finite-difference Γ-point phonons with their ground state (44 atoms, 24 k-points, spin-polarised): 44 min on 16 vCPUs (AMD EPYC).", "r²SCAN+U single point with Berry-phase polarisation, 67 runs (44 atoms, 36 k-points, spin-polarised): 24 to 95 s each on 16 vCPUs (AMD EPYC), summing to 79 min.", "HSE06 single point (44 atoms, 8 k-points, spin-polarised): 20 min on 16 vCPUs (AMD EPYC).", "HSE06 DFPT permittivity and Born charges with their ground state (44 atoms, 8 k-points, further k-points of its own for the field's response, spin-polarised): 13 min on 32 vCPUs (AMD EPYC).", "Together these used 45 vCPU-hours."]}}